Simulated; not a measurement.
{"formula": "CdZn3Se4", "space_group": "Amm2", "property": "point defect", "of": {"defect": "Li on Cd's site"}, "method": {"name": "DD-RSH-CAM supercell at one k-point, with the atoms held where r²SCAN+rVV10 left them after a search in PBEsol, and corrected for its size", "program": "VASP 6.6.1, with our DFT code for the band gap and the permittivities, and pydefect 0.10.1 for the correction", "known_error": "Four deep acceptors' levels were 0.4 to 1.2 eV deeper than measured."}, "notes": ["Charges from +1 to −1 were calculated, in a supercell of 48 atoms whose images lie 10.8 Å apart. There, at one mean-value k-point, away from Γ, VASP relaxed nine defect structures with PBEsol, and then, with r²SCAN+rVV10, the best at each charge that the defect held. A relaxation stops, often at its first step in the second functional, once it is predicted to gain under 4 meV more in the first or 8 meV in the second, and that gain is counted. One that runs out of steps may have up to 50 meV left. The size correction (after Kumagai and Oba) uses a static permittivity of 9.6 to 9.7 by axis.", "This Li has no valence electron left to give once the defect's charge is −1, so at +1 the further holes are on the host's atoms. Only the nearest neighbours are listed, so longer bonds may be left out.", "The remaining notes are on the crystal's structure and ground state.", "The gap in r²SCAN+rVV10 is typically 20 to 30% too narrow, by our tests."], "caution": "Some of these results are doubtful; see the notes after them.", "values": {"host_band_gap_eV": 2.61, "stable_charges": [1, -1], "further_charges_may_be_stable": true, "transition_levels": [{"charges": "+1/-1", "above_valence_band_eV": 0.24, "below_conduction_band_eV": 2.37}]}, "structure": {"cell": {"a": 4.057, "b": 8.147, "c": 11.548}, "sites": [["Cd", "2a", 0, 0, 0], ["Zn", "2a", 0, 0, 0.4969], ["Zn", "4e", 0.5, 0.2486, 0.2477], ["Se", "2b", 0.5, 0, 0.3722], ["Se", "2b", 0.5, 0, 0.8606], ["Se", "4d", 0, 0.2381, 0.6284]], "relaxed_in": "r²SCAN+rVV10", "starting_structure": "a calculated one from the Materials Project"}, "ground_state": {"method": "r²SCAN+rVV10", "program": "our DFT code", "energy_above_hull_meV_per_atom": 19, "magnetic_order": "none"}, "notes_on_the_results": {"notes": ["VASP then ran DD-RSH-CAM on three of the defect's structures and on the perfect cell, with the atoms held. Those are the states that were stable in r²SCAN or might become so, and the hybrid hasn't tested any other charge. The valence-band top is the perfect cell's highest level, moved by r²SCAN's step from its k-point to the true top, and the gap of 2.6 eV is DD-RSH-CAM's by our DFT code. DD-RSH-CAM's share of exact exchange falls from 100% at short range to 16% at long range, which is the inverse of the crystal's electronic permittivity, and is half way between at 0.4 Å.", "As the Fermi level rises through the gap, the defect's charge goes from +1 to −1. (+1/−1) lies 0.24 eV above the valence-band top and 2.37 eV below the conduction-band bottom. It takes more than one electron at once (negative U), and there the charge 0 lies 0.18 eV higher by a hydrogen-like estimate.", "Counting from the valence-band top, the study from r²SCAN+rVV10's energies, in HSE06's gap of 2.0 eV, has (0/−1) shallow, about 0.058 eV from the valence-band top by a hydrogen-like model.", "At a charge of −1, it has 4 Se at 2.46 Å, where Cd had 4 Se at 2.59 Å. At a charge of +1, it has 4 Se at 2.36 to 2.53 Å, where Cd had 4 Se at 2.59 Å, and lies 0.6 Å off the site, and 2 Se atoms have moved 0.8 Å towards the defect's site, and two Se have formed a bond of 2.50 Å.", "In DD-RSH-CAM some of the charge is in a band at a charge of 0, so that state is left out.", "At a charge of +1, DD-RSH-CAM leaves a force of 0.7 eV/Å, net of any in the perfect cell, on an atom, so that state might gain up to some tenths of an eV by relaxing.", "These further numbers aren't settled. A state at a charge of 0 isn't counted, since some of the charge is in a band. If it is counted, then by DD-RSH-CAM's own states, at +1, 0 and −1, (+1/0) lies 0.16 eV above the valence-band top, and (0/−1) lies 0.32 eV above the valence-band top. The energy of so spread a hole depends on the cell. At its one k-point, the perfect crystal's highest filled level lies 0.18 eV below the valence-band top, and the hole gains up to 0.27 eV by exchange with itself.", "A charge of 0 came out stable in r²SCAN, and here its energy is only an estimate, so the level that skips it may be false.", "The remaining notes are on the crystal's structure and ground state.", "Another structure of this formula, one from the Materials Project in space group P-43m, lies 6 meV per atom below the crystal."]}, "run_times": {"this_property": ["Our DFT code, r²SCAN DFPT permittivity and Born charges with their ground state (8 atoms, 120 k-points, 528-point k-mesh for the density and further k-points of its own for the field's response): 59 s on 16 vCPUs (AMD EPYC).", "Our DFT code, RPA@r²SCAN dielectric matrix at one q-point with its ground state (8 atoms, 2 k-points, 796 empty bands, 150 eV screening cutoff): 19 s on 16 vCPUs (Intel Xeon).", "Our DFT code, DD-RSH-CAM single point (8 atoms, 105 k-points): 2.0 min on 16 vCPUs (Intel Xeon).", "Our DFT code, DD-RSH-CAM's screened stand-in single point with band energies (8 atoms, 105 k-points, bands at 1 k-point): 2.7 min on 16 vCPUs (Intel Xeon).", "Our DFT code, r²SCAN single point, 2 runs (8 atoms): 9 s (54 k-points) and 20 s (224 k-points) on 4 vCPUs (AMD EPYC).", "Our DFT code, r²SCAN single point with band energies, 2 runs (8 atoms, 54 k-points): 8 s (bands at 4 k-points) and 14 s (bands at 76 k-points) on 4 vCPUs (AMD EPYC).", "Our DFT code, HSE06 single point (8 atoms, 54 k-points): 24 s on 16 vCPUs (AMD EPYC).", "Our DFT code, r²SCAN single point with band energies (8 atoms, 96 k-points, bands at 4 k-points): 11 s on 4 vCPUs (Intel Xeon).", "Our DFT code, r²SCAN DFPT Γ-point phonons, permittivity and Born charges with their ground state (8 atoms, 80 k-points, 539-point k-mesh for the density and further k-points of its own for the field's response): 2.6 min on 16 vCPUs (Intel Xeon).", "pydefect, finite-size charge corrections, 10 runs: 2 to 3 s each on 4 vCPUs (Intel Xeon), summing to 22 s.", "Its runs, timed or not, include those on the perfect crystal, and the semilocal search for the defect's structures."]}}